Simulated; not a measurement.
{"formula": "Mg2Au6Sn", "space_group": "C2/m", "property": "Mössbauer parameters", "of": {"nucleus": "197Au"}, "method": {"name": "r²SCAN", "program": "dft", "known_error": "Those of linear gold(I) were 11 to 38% too small, and those of square-planar gold(III) up to 1.9 mm/s off, most of all where the measured one is near zero."}, "notes": ["Spin–orbit coupling is left out, which can move the gradients at and beside Au and Sn. In our tests it moved some heavy elements' by next to nothing, and Bi's in Bi₂Se₃ by over half.", "Where the asymmetry is near 1, the signs and Vzz's axis say little."], "caution": "Some of these results are doubtful; see the notes after them.", "structure": {"cell": {"a": 9.04, "b": 4.268, "c": 8.721, "beta": 104.54}, "sites": [["Mg", "4i", 0.3144, 0, 0.7568], ["Au", "4i", 0.011, 0, 0.3337], ["Au", "4i", 0.3356, 0, 0.44], ["Au", "4i", 0.3392, 0, 0.1091], ["Sn", "2a", 0, 0, 0]], "relaxed_in": "r²SCAN", "starting_structure": "a calculated one from the Alexandria database"}, "values": {"sites": {"Au1": {"isomer_shift_mm_per_s": null, "quadrupole_splitting_mm_per_s": -0.37, "Vzz_1e21_V_per_m2": -3.11, "asymmetry": 0.85, "Vzz_axis": "at 31° to its shortest bond (to Au)"}, "Au2": {"isomer_shift_mm_per_s": null, "quadrupole_splitting_mm_per_s": -0.61, "Vzz_1e21_V_per_m2": -5.64, "asymmetry": 0.38, "Vzz_axis": "along a"}, "Au3": {"isomer_shift_mm_per_s": null, "quadrupole_splitting_mm_per_s": 0.91, "Vzz_1e21_V_per_m2": 8.23, "asymmetry": 0.54, "Vzz_axis": "at 51° to its shortest bond (to Sn)"}}}, "ground_state": {"method": "r²SCAN", "program": "dft", "energy_above_hull_meV_per_atom": 62, "magnetic_order": "none"}, "notes_on_the_results": {"notes": ["The parameters are for atoms at rest. Velocities are for the γ ray of 77.3 keV. The splitting has the sign of eQVzz, for the ground level's tabulated quadrupole moment Q of +547 mb (Stone, IAEA, INDC(NDS)-0833, 2021). A site's number counts its element's sites in the structure's order.", "At Au1 the isomer shift comes out as +1.20 mm/s.", "At Au1, a coarser mesh of k-points changes the quadrupole splitting by 0.02 mm/s.", "At Au2 the isomer shift comes out as +0.92 mm/s.", "At Au3 the isomer shift comes out as +2.27 mm/s.", "By Löwdin's projections in the DFT code, Au1's d orbitals hold 9.78 electrons, and dxy + dx²−y² − (dxz + dyz)/2 − dz² is +0.01, with z along the axis of Vzz; Au2's d orbitals hold 9.79 electrons, and dxy + dx²−y² − (dxz + dyz)/2 − dz² is +0.01, with z along the axis of Vzz; Au3's d orbitals hold 9.75 electrons, and dxy + dx²−y² − (dxz + dyz)/2 − dz² is +0.02, with z along the axis of Vzz. These counts move charge from anions to cations, so they compare only between sites with like neighbours, and to about 0.03 electron. A positive imbalance makes Vzz more positive, but uneven p orbitals, which aren't counted, often outweigh it.", "The isomer shift is against a source in Pt, from the density at the nucleus by a straight line that is fitted to the measured shifts of 12 sites. It misses those by nearly a fifth of their range, so the shift isn't given as a value."]}, "run_times": {"this_property": ["r²SCAN single point with electric field gradients (9 atoms, 2,560 k-points): 2.7 min on 16 vCPUs (Intel Xeon).", "r²SCAN single point with electric field gradients on a coarser k-mesh as a check (9 atoms, 1,296 k-points): 86 s on 4 vCPUs (Intel Xeon).", "r²SCAN single point (9 atoms, 576 k-points): 24 s on 16 vCPUs (Intel Xeon).", "Together these used 56 vCPU-minutes."]}}